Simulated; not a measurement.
{"formula": "GaCrIrO6", "space_group": "P4_2nm", "property": "orbital make-up of the electronic states", "method": {"name": "r²SCAN+U (U = 1 eV on Cr), with Löwdin's projections of the states", "program": "our DFT code", "known_error": "In our tests on eleven compounds of Cr to Ni, VASP's U, which acts on other orbitals than our DFT code's, gave the d states 1 to 9 points more of the valence edge, in one made the lowest empty state another band's, and moved the d states' centre up by up to 0.4 eV and the anion's p down by up to 0.6 in the five where those were compared, while another choice of orbitals often changes a share by 10 to 60% of itself."}, "notes": ["Our DFT code projects the states on free atoms' orbitals, made orthogonal by Löwdin's method, and our own script averages over energy, so counts and shares are approximate.", "A shell's centre is the mean energy of the middle 80% of its filled states, over all its element's atoms, and its marks are the means around their 10% and 90% points. Its count includes its share of the bonds, so a formally empty shell has one too.", "What a shell has below the lowest energy that is counted, as in the 2s bands of N, O and F, is left out, so its count can be short.", "Energies are from the valence-band top, and states are counted down to −12 eV, or −17 for Ga 4s. A shell may have gaps between its marks, so its centre is a mean and needn't be a level. Weight in a distant band can pull a mark far out, and the centre too.", "The U lowers the filled states of the shell that it acts on and raises the empty ones, so these figures depend on its size.", "The shares of the highest filled and the lowest empty state are means over any states that are degenerate with them. Those within 0.3 eV can differ, since a flatter band nearby can outweigh that state.", "The rest of the states lies in shells that aren't named, such as most elements' outer s, or in no orbital, as between the atoms. Most metals' empty p shells aren't projected on, so their neighbours' counts and shares take in part of that weight.", "These states are calculated without spin–orbit coupling, which would split Ir 5d, and could mix or swap the make-up of the band edges.", "The remaining notes are on the crystal's structure and ground state.", "With spin–orbit coupling a gap in r²SCAN+U is usually too narrow, so it needn't be nearer the real one than the gap without.", "The magnetic orders were compared without spin–orbit coupling, which is strong on Ir, and can change which is lowest.", "r²SCAN+U can choose the wrong magnetic order, or give one to a crystal that really has none."], "caution": "The crystal's structure or ground state is in some doubt; see the notes after the results.", "values": {"filled_shells": {"Ga 4s": {"electrons_per_atom": 0.5, "centre_eV": -6.65, "lower_mark_eV": -8.4, "upper_mark_eV": -2.1}, "Ga 4p": {"electrons_per_atom": 0.7, "centre_eV": -5.09, "lower_mark_eV": -7.3, "upper_mark_eV": -1.8}, "Cr 3d": {"electrons_per_atom": 4.0, "centre_eV": -2.8, "lower_mark_eV": -6.2, "upper_mark_eV": -0.5}, "Ir 5d": {"electrons_per_atom": 6.3, "centre_eV": -4.23, "lower_mark_eV": -7.3, "upper_mark_eV": -0.4}, "O 2p": {"electrons_per_atom": 4.8, "centre_eV": -3.84, "lower_mark_eV": -6.9, "upper_mark_eV": -1.3}}, "shares_within_0.3_eV_of_the_valence_band_top_percent": {"O 2p": 48, "Ir 5d": 34, "Cr 3d": 14, "Ga 4p": 1, "the rest": 3}, "shares_within_0.3_eV_of_the_conduction_band_bottom_percent": {"O 2p": 50, "Ir 5d": 38, "Cr 3d": 9, "Ga 4p": 1, "the rest": 2}, "shares_of_the_highest_filled_state_percent": {"O 2p": 52, "Ir 5d": 30, "Cr 3d": 15, "the rest": 2}, "shares_of_the_lowest_empty_state_percent": {"O 2p": 47, "Ir 5d": 43, "Cr 3d": 7, "Ga 4p": 1, "the rest": 2}}, "structure": {"cell": {"a": 4.478, "c": 9.069}, "sites": [["Ga", "2a", 0, 0, 0], ["Cr", "2a", 0, 0, 0.3327], ["Ir", "2a", 0, 0, 0.6674], ["O", "4c", 0.1926, 0.1926, 0.4986], ["O", "4c", 0.1966, 0.1966, 0.8323], ["O", "4c", 0.199, 0.199, 0.1683]], "relaxed_in": "r²SCAN+U (U = 1 eV on Cr)", "starting_structure": "a calculated one from the Alexandria database"}, "ground_state": {"method": "r²SCAN+U", "program": "our DFT code", "energy_above_hull_meV_per_atom": 20, "magnetic_order": "antiferromagnetic"}, "notes_on_the_results": {"notes": ["The remaining notes are on the crystal's structure and ground state.", "The electrons with a U may settle in several states, and this is the lowest that a search found in this cell.", "The crystal has moments on Ir, which has no U, and in our tests on such compounds so narrow a gap in r²SCAN+U was typically a seventh of HSE06's."]}, "run_times": {"this_property": ["Our DFT code, r²SCAN+U single point with density of states (36 atoms, 5×5×5 k-mesh, 10×10×10 k-mesh for the density of states, spin-polarised): 2.9 min on 16 vCPUs (AMD EPYC)."]}}